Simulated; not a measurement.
{"material": "amorphous Ta₅₅Al₁₈Nb₁₆Hf₁₁ oxide", "nominal_atomic_percent": {"Al": 5.51, "Hf": 3.37, "Nb": 4.9, "O": 69.37, "Ta": 16.85}, "how_its_cells_were_made": "The learned potential PET-MAD-S 1.6 cooled 6 melts of about 101 atoms (starting temperature 3800 to 4200 K) at 83 to 93 K/ps, with its pressure corrected to DFT's, to 45% of their starting temperature, and then to 300 K in a few ps. VASP, in r²SCAN+rVV10 without spin, then relaxed each glass's atoms and volume at 0 K. Springs kept the hot anions from pairing. So fast a quench leaves more disorder than a real glass has, and the composition may really crystallise or unmix.", "cell": "Number 1 of 6. One cell's values scatter about the glass's.", "atoms_in_the_cell": {"Al": 6, "Hf": 3, "Nb": 5, "O": 70, "Ta": 17}, "structure": {"method": "A learned potential's quench, last relaxed in r²SCAN+rVV10 by our DFT code.", "cubic_cell_side_angstrom": 10.984, "positions_angstrom": {"Al": [[6.29, 6.54, 1.92], [3.7, 7.43, 1.1], [10.55, 5.54, 1.05], [9.39, 7.59, 2.38], [7.59, 1.07, 2.61], [3.11, 0.49, 4.44]], "Hf": [[9.41, 8.18, 9.83], [8.13, 5.29, 7.09], [10.27, 2.37, 1.86]], "Nb": [[2.81, 10.54, 7.49], [5.8, 2.94, 7.5], [6.85, 9.29, 0.98], [4.85, 4.87, 4.5], [9.92, 2.39, 7.84]], "O": [[6.4, 4.13, 3.47], [0.58, 2.12, 8.63], [7.06, 1.16, 4.38], [9.92, 3.95, 0.82], [5.47, 3.06, 5.41], [5.36, 7.95, 1.29], [7.63, 3.16, 6.68], [6.0, 5.4, 6.02], [0.04, 1.11, 0.24], [3.86, 6.47, 5.71], [8.62, 2.58, 3.2], [2.8, 8.63, 7.37], [2.67, 7.95, 2.41], [1.3, 3.02, 2.1], [9.14, 7.47, 4.29], [0.33, 4.14, 4.4], [5.3, 7.0, 8.55], [0.29, 7.6, 9.26], [3.1, 7.91, 10.54], [9.67, 6.56, 6.46], [4.68, 10.16, 8.64], [4.02, 5.73, 0.81], [3.22, 4.49, 3.0], [5.7, 2.03, 9.18], [3.86, 0.17, 6.01], [5.24, 8.99, 6.02], [1.19, 10.9, 6.8], [8.69, 4.66, 5.06], [10.22, 9.73, 5.42], [10.71, 0.88, 3.37], [5.3, 6.27, 3.36], [7.64, 7.67, 2.08], [3.43, 1.89, 3.39], [2.47, 6.24, 8.17], [7.33, 10.29, 2.43], [8.74, 1.16, 1.2], [8.79, 1.59, 9.08], [7.26, 7.28, 6.56], [4.06, 3.72, 7.71], [3.06, 1.33, 8.34], [5.19, 10.45, 0.76], [8.82, 9.49, 0.45], [0.99, 6.49, 5.36], [3.47, 0.76, 10.76], [1.72, 1.69, 5.05], [3.06, 4.19, 5.3], [6.07, 1.65, 1.92], [9.69, 4.18, 7.85], [3.93, 2.79, 1.07], [6.67, 5.59, 0.47], [7.51, 9.79, 5.51], [1.3, 5.52, 0.91], [1.38, 4.08, 7.16], [6.63, 4.6, 8.49], [1.8, 10.25, 4.23], [7.2, 8.04, 10.26], [8.46, 6.31, 8.98], [4.74, 10.85, 3.74], [10.74, 8.7, 2.77], [6.07, 1.02, 6.84], [9.01, 8.79, 7.86], [2.37, 0.0, 1.79], [7.1, 10.79, 10.28], [10.26, 10.18, 9.6], [0.96, 9.4, 0.63], [2.41, 3.73, 10.15], [9.79, 7.05, 0.57], [1.96, 10.01, 9.31], [9.99, 1.59, 6.1], [10.17, 5.94, 2.77]], "Ta": [[2.07, 7.93, 9.04], [2.78, 4.38, 1.04], [1.59, 0.0, 10.93], [9.07, 0.26, 10.49], [10.2, 5.83, 4.7], [0.11, 0.36, 5.1], [1.45, 9.31, 2.54], [7.42, 3.1, 4.64], [5.88, 10.81, 5.39], [4.32, 1.14, 1.81], [8.83, 8.53, 6.06], [5.21, 0.33, 9.89], [1.93, 3.25, 3.91], [5.37, 7.28, 6.69], [6.72, 6.25, 9.73], [2.22, 5.61, 6.41], [2.36, 3.05, 8.46]]}}, "density": {"method": "The volume that VASP's r²SCAN+rVV10 gave after the learned potential's quench.", "known_error": "It was 4% from the measured density (root mean square) in 45 oxide glasses and dense films.", "g_per_cm3": 6.71}, "thermal_conductivity": {"method": "Calculated by the harmonic theory of Allen and Feldman, in r²SCAN+rVV10 without spin, by our plane-wave PAW DFT code. That relaxed the cell's atoms again at its volume, to 0.003 eV/Å, and found its force constants by perturbation theory, at 500 eV and Γ. They were interpolated to 4×4×4 wavevectors, with the long-ranged forces of the Born charges. A mode's diffusivity sums its couplings to the others by the heat flux, and we gave that sum's delta function a Gaussian's standard deviation of 1.2 meV, which is four spacings of the lower half of the modes. The modes have Bose–Einstein statistics, and the structure is frozen at every temperature. Anharmonicity, the long free paths of sound waves, any electrons' heat and a film's interfaces are left out.", "known_error": "It usually reads low, and it failed its check on films. For about 55 bulk oxide glasses at room temperature, it gave a median 0.8 of the measured value, and 0.65 to 1.1 for eight in ten. About a quarter of those were measured as diffusivities, which we multiplied by our own heat capacities. For 19 oxide and nitride films the median was 0.8 too, but that range was 0.5 to 1.6, and it predicted the changes between one laboratory's films no better than assuming none. In–Zn and In–Ga–Zn oxides read 0.45 to 0.75, and no oxide of Hf or Zr could be checked. Other temperatures are nearly unchecked, and the cold values can be much lower still, as Si₃N₄'s was at 100 K.", "cautions": ["Some of these results are doubtful; see the notes after them."], "at_300_k_w_per_m_k": 0.727, "along_x_y_and_z_at_300_k_w_per_m_k": [0.75, 0.733, 0.698], "by_temperature_w_per_m_k": {"100 K": 0.365, "150 K": 0.5, "200 K": 0.599, "250 K": 0.672, "300 K": 0.727, "400 K": 0.799, "500 K": 0.841, "600 K": 0.868}, "notes_on_the_results": {"cautions": ["In this cell, some interpolated modes away from Γ are imaginary, and are left out."]}}, "dielectric_response": {"method": "Perturbation theory in r²SCAN+rVV10 by our DFT code, on a shifted 2×2×2 mesh, with the ions' part from the harmonic modes at Γ. One soft mode can dominate that part in a cell.", "known_error": "These weren't themselves checked against measurements. In 356 oxide cells both constants were a median 2% above those of a method in VASP, whose static constant erred by about 25% against measured oxides. That one was 1.6 to 1.8 times too high for five of nine films with much La or Zr, and only 0.4 to 0.6 of the four highest measured constants, those of Nb₂O₅, SrTa₂O₆, LaLuO₃ and a bismuth borate.", "electronic_dielectric_constant": 4.16, "static_dielectric_constant": 16.1, "mean_born_charges_e": {"Al": 3.3, "Hf": 5.27, "Nb": 5.89, "O": -2.34, "Ta": 5.83}}, "run_times": ["r²SCAN+rVV10 relaxation, perturbation theory with a field and Allen–Feldman sums in our DFT code (101 atoms): 608 s on 16 vCPUs (Intel Xeon)."]}